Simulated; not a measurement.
{"formula": "Fe2Pt5Ge", "space_group": "Pbam", "property": "magnetic ground state among collinear orders", "method": {"name": "r²SCAN", "program": "dft", "known_error": "On metals of V to Ni other than oxides and halides in our tests, it told rightly whether a magnet has a net moment or is an antiferromagnet in 82 of 96, made strong magnets' net moments 14% too large on average, and gave moments to 13 of 22 that have no magnetic order. Its competing phases and elements may have used any of our builds. Put on one zero, their energies agreed within 0.13 meV per atom in nine of ten, but about one magnetic run in fifty ended in another state."}, "notes": ["The moments are spins alone, and a site's is that within a sphere whose radius is about 0.4 of its atom's shortest bond.", "A label such as Pt2 counts that element's sites, in the structure's order.", "The values with spin–orbit coupling rest on a further run, with no atom moved and the spins started along c. All the others leave it out.", "r²SCAN puts the magnetic metals Cr, Fe and Co too low in energy beside many of their compounds, so one that has been made can seem unstable, most of all where that element is among its competing phases.", "Plain r²SCAN's moments in the antiferromagnetic metals that we tested were about right where the measured ones are large, but 1 to 2 μB too high where those are about 2 μB or less. Plain r²SCAN also gives moments, small or large, to many metals that have no magnetic order."], "caution": "Some of these results are doubtful; see the notes after them.", "values": {"magnetic_order": "antiferromagnetic", "kind_of_order_is_decided_in_this_method": true, "net_moment_μB_per_formula_unit": 0.0, "site_moments_μB": {"Fe": [3.39, -3.39], "Pt2": [0.11, -0.11, 0.03, -0.03]}, "with_spin_orbit": {"sizes_of_spin_moments_μB": {"Fe": 3.38}}, "without_it_on_the_same_k_points": {"sizes_of_spin_moments_μB": {"Fe": 3.4}}, "list_of_orders": [{"order": "the ground state's order (spins opposed in half of the Fe–Fe pairs at 3.56 Å, none at 3.74 Å and all at 4.01 Å)", "energy_meV_per_magnetic_atom": -74}, {"order": "spins opposed in half of the Fe–Fe pairs at 3.56 Å, all at 3.74 Å and none at 4.01 Å", "energy_meV_per_magnetic_atom": -67}, {"order": "spins opposed in none of the Fe–Fe pairs at 3.56 Å, none at 3.74 Å and all at 4.01 Å", "energy_meV_per_magnetic_atom": -62}, {"order": "spins opposed in all of the Fe–Fe pairs at 3.56 Å, all at 3.74 Å and none at 4.01 Å", "energy_meV_per_magnetic_atom": -46}, {"order": "parallel spins", "energy_meV_per_magnetic_atom": 0}]}, "structure": {"cell": {"a": 5.508, "b": 10.693, "c": 3.965}, "sites": [["Fe", "4g", 0.1912, 0.1408, 0], ["Pt", "2b", 0, 0, 0.5], ["Pt", "4g", 0.2078, 0.3929, 0], ["Pt", "4h", 0.0505, 0.7398, 0.5], ["Ge", "2d", 0, 0.5, 0.5]], "relaxed_in": "r²SCAN", "starting_structure": "a calculated one from the Alexandria database"}, "ground_state": {"method": "r²SCAN", "program": "dft", "energy_above_hull_meV_per_atom": 58}, "notes_on_the_results": {"notes": ["By their coarse meshes of k-points, the list's energies can be several meV off.", "Spins are opposed in half of the Fe–Fe pairs at 3.61 Å and in none at 3.67 Å.", "This is the lowest state found from 14 collinear starts. The list's distances and energies, per Fe, are from rougher runs with fewer k-points, on the structure relaxed from parallel spins. With the two compared states relaxed and with the full k-points, this state lies 86 meV per Fe below parallel spins. The list leaves out further states, from −43 up.", "By our own fit to the orders' energies, the couplings compete. So a non-collinear order, which this search leaves out, may be lower.", "In its magnetic order, a distortion strains the crystal by up to 0.9% and shifts atoms by up to 0.01 Å, which is averaged out in the structure that is given."]}}